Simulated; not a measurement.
{"series": "The resistivity of Ru between the sites in conductors for wiring", "what_changes": "the conductor, and the site in a compound", "about": "These values are gathered from the members' own records, and the series may have further members that aren't given here. A pair of members is compared in the methods that have both. The methods disagree on it if two put it in opposite orders, each by more than any stated margin, and it's otherwise too close to tell if one is within that margin. Signs are counted likewise. A percentage is null where the mean size is within the margin. Agreement between methods doesn't show that they're right.", "quantities": [{"quantity": "the added resistivity in the dilute limit, in µΩ·cm per at.%, as a mean over directions", "methods_and_checks": ["The cold residual resistivity of a lone relaxed defect, by plane-wave PAW DFT, with no spin–orbit coupling. This method passed its lab check on elemental metals. The main method differed from the measured residual resistivities of 67 solutes and vacancies, in 12 elemental metals, by 30% on average, where our limit for passing is 35%. The 6 vacancies were off by a factor of 1.6 on average (5 too high), and the 12 solutes in cobalt by a factor of 1.6 on average (11 too low). The worst was a magnetic solute, too low by a factor of 4.9 in r²SCAN, but within a quarter in three other functionals. The main method differed from 6 less certain values, among them Ru's only two, by a factor of 2.3 on average. We found no measurement for Rh, Ir or a compound."], "members": [{"member": "CoSi2: Ru between the sites", "r²SCAN": 9.3, "PBEsol": 9.6, "RPBE": 9.84, "LAK": 8.99}, {"member": "Ni2Al3: Ru between the sites", "r²SCAN": 12.8, "PBEsol": 12.9, "RPBE": 13.4, "LAK": 12.2}], "agreement": {"margin": 0.1, "all methods": {"on_each_member's_sign": {"agree": 2, "disagree": 0}, "on_each_pair's_order": {"agree": 1, "disagree": 0}}, "PBEsol against r²SCAN": {"on_each_member's_sign": {"agree": 2, "disagree": 0}, "on_each_pair's_order": {"agree": 1, "disagree": 0}, "mean_difference": 0.2, "mean_absolute_difference_as_percent_of_the_mean_size": 1.8, "mean_absolute_difference_in_changes_between_members_as_percent_of_their_mean_size": 5.7}, "RPBE against r²SCAN": {"on_each_member's_sign": {"agree": 2, "disagree": 0}, "on_each_pair's_order": {"agree": 1, "disagree": 0}, "mean_difference": 0.57, "mean_absolute_difference_as_percent_of_the_mean_size": 5.2, "mean_absolute_difference_in_changes_between_members_as_percent_of_their_mean_size": 1.7}, "LAK against r²SCAN": {"on_each_member's_sign": {"agree": 2, "disagree": 0}, "on_each_pair's_order": {"agree": 1, "disagree": 0}, "mean_difference": -0.455, "mean_absolute_difference_as_percent_of_the_mean_size": 4.1, "mean_absolute_difference_in_changes_between_members_as_percent_of_their_mean_size": 8.3}}}]}